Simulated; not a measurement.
{"formula": "HgInS", "space_group": "C2/m", "property": "relaxed structure and formation energy", "method": {"name": "r²SCAN+rVV10", "program": "our DFT code"}, "notes": ["A learned potential took the relaxation's first steps, and DFT finished it. No distortion of lower symmetry was looked for, except any that an order of spins or orbitals brings, so the crystal may be unstable against one.", "The values with spin–orbit coupling rest on a further run, with no atom moved. All the others leave it out. In our tests on six compounds, our DFT code and VASP differed by 0.01 eV per atom on average in the coupling's effect on the formation energy.", "The hull is built from a list of measured and predicted phases of these elements, in the same method. Most of those were relaxed by a learned potential and then loosely by DFT, which in a few left the potential's cell as it was.", "Our list of phases has no other structure of this formula, so none was compared.", "Without spin–orbit coupling, a narrow gap in r²SCAN+rVV10 of a compound of Sb, Te, Hg or Tl can be too wide as well as too narrow."], "values": {"formation_energy_eV_per_atom": -0.388, "energy_above_hull_meV_per_atom": 82, "cohesive_energy_eV_per_atom": 2.54, "band_gap_eV": 1.03, "gap_is_direct": false, "least_direct_gap_eV": 1.7, "density_g_per_cm3": 6.95, "volume_Å3_per_atom": 27.67, "magnetic_order": "none", "formation_energy_with_spin_orbit_eV_per_atom": -0.367, "band_gap_with_spin_orbit_eV": 0.99, "least_direct_gap_with_spin_orbit_eV": 1.61, "dimensions_of_bonding": 3, "is_polar": false, "nearest_neighbours_Å": {"In–S": 2.52, "Hg–Hg": 3.2}, "neighbours": {"Hg": "3 Hg (2 at 3.20 and 1 at 3.26 Å) and 1 In at 3.28 Å", "In": "3 S (2 at 2.52 and 1 at 2.62 Å), 1 In at 2.77 Å and 1 Hg at 3.28 Å [InS₃, with angles of 91 and 100°]", "S": "3 In (2 at 2.52 and 1 at 2.62 Å)"}, "lowest_mixture_of_other_formulas": [{"formula": "InS", "space_group": "Pnnm", "share_of_atoms": 0.667, "formation_energy_eV_per_atom": -0.706, "structure_is_from": "the Materials Project"}, {"formula": "Hg", "share_of_atoms": 0.333}], "energy_above_that_mixture_meV_per_atom": 82}, "structure": {"cell": {"a": 11.023, "b": 3.853, "c": 8.397, "beta": 111.39}, "sites": [["Hg", "4i", 0.1252, 0, 0.4401], ["In", "4i", 0.1028, 0, 0.9429], ["S", "4i", 0.3283, 0, 0.1978]], "relaxed_in": "r²SCAN+rVV10", "before_relaxation": {"source": "a calculated one from the Alexandria database", "space_group": "C2/m", "cell": {"a": 11.174, "b": 3.949, "c": 8.913, "beta": 109.2}, "sites": [["Hg", "4i", 0.1227, 0, 0.4332], ["In", "4i", 0.1087, 0, 0.9542], ["S", "4i", 0.3277, 0, 0.184]]}}, "notes_on_the_results": {"notes": ["Through its 3 S, In shares edges with 2 In, and corners with 2 In (In–S–In 100°). That count leaves out Hg.", "The formation energy is relative to solid Hg, fcc In and orthorhombic S₈.", "No moments survive from a start with parallel spins.", "The band gap is indirect, from a point near k = (0, 0.31, 0.5) to a point near k = (1, 0.44, −0.5). The least direct gap lies at the zone-boundary point k = (0, 0, 0.5). Here k is in the reciprocal axes of the conventional cell."], "on_the_method": {"known_error": "On compounds with a large volume per atom in our tests, it missed measured formation enthalpies by 0.06 eV per atom and volumes by 1.7% on average. Its competing phases and elements may have used any of our builds. Put on one zero, their energies agreed within 0.13 meV per atom in nine of ten, but about one magnetic run in fifty ended in another state."}}, "run_times": {"relaxation_and_ground_state": ["The learned potential PET-MAD, first guess at the structure, which DFT may not use (6 atoms): 21 s on 4 vCPUs (AMD EPYC).", "Our DFT code, r²SCAN+rVV10 single point, 2 runs (6 atoms): 4 s (36 k-points) and 15 s (60 k-points, spin-polarised) on 4 vCPUs.", "Our DFT code, r²SCAN+rVV10 relaxation (6 atoms, 60 k-points, 9 steps): 21 s on 4 vCPUs (Intel Xeon).", "Our DFT code, r²SCAN+rVV10 relaxation (6 atoms, 240 k-points, 7 steps): 19 s on 16 vCPUs (Intel Xeon).", "Our DFT code, r²SCAN+rVV10 single point with band energies, 5 runs (6 atoms, 60 k-points): from 4 s (bands at 30 k-points) to 25 s (bands at 114 k-points) on 4 vCPUs, summing to 55 s.", "Our DFT code, r²SCAN+rVV10+SOC single point with band energies (6 atoms, 36 k-points, bands at 13 k-points): 7 s on 16 vCPUs (Intel Xeon).", "Together these used 15 vCPU-minutes."]}}